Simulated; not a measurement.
{"formula": "Mg14NiAlO16", "space_group": "P4/mmm", "property": "magnetic ground state among collinear orders", "method": {"name": "r²SCAN+U (U = 2.4 eV on Ni)", "program": "dft", "known_error": "On oxides and halides with a U in our tests, it told rightly whether a magnet has a net moment or is an antiferromagnet in 158 of 184, missed measured ordered moments by 0.3 μB on average, and gave an order to 10 of 11 that really have none. Its competing phases and elements may have used any of our builds. Put on one zero, their energies agreed within 0.13 meV per atom in nine of ten, but about one magnetic run in fifty ended in another state."}, "notes": ["The moments are spins alone, and a site's is that within a sphere whose radius is about 0.4 of its atom's shortest bond.", "In our tests on oxides, the gap in r²SCAN with a U missed measured ones by 0.5 eV on average, and was about as often too wide as too narrow."], "caution": "Some of these results are doubtful; see the notes after them.", "structure": {"cell": {"a": 8.443, "c": 4.168}, "sites": [["Mg", "2e", 0, 0.5, 0.5], ["Mg", "4k", 0.2445, 0.2445, 0.5], ["Mg", "4l", 0.2455, 0, 0], ["Mg", "4n", 0.2479, 0.5, 0], ["Ni", "1b", 0, 0, 0.5], ["Al", "1d", 0.5, 0.5, 0.5], ["O", "1a", 0, 0, 0], ["O", "1c", 0.5, 0.5, 0], ["O", "2f", 0, 0.5, 0], ["O", "4j", 0.2509, 0.2509, 0], ["O", "4m", 0.269, 0, 0.5], ["O", "4o", 0.2716, 0.5, 0.5]], "relaxed_in": "r²SCAN+U (U = 2.4 eV on Ni)", "starting_structure": "a calculated one from the Materials Project"}, "values": {"magnetic_order": "antiferromagnetic", "kind_of_order_is_decided_in_this_method": true, "net_moment_μB_per_formula_unit": 0.0, "site_moments_μB": {"Ni": [0.9, -0.9]}, "list_of_orders": [{"order": "the ground state's order (spins opposed in all of the Ni–Ni pairs at 4.17 Å and half at 8.44 Å)", "energy_meV_per_magnetic_atom": -11.5}, {"order": "spins opposed in all of the Ni–Ni pairs at 4.17 Å and all at 8.44 Å", "energy_meV_per_magnetic_atom": -11.5}, {"order": "spins opposed in all of the Ni–Ni pairs at 4.17 Å and none at 8.44 Å", "energy_meV_per_magnetic_atom": -11.5}, {"order": "parallel spins", "energy_meV_per_magnetic_atom": 0}]}, "ground_state": {"method": "r²SCAN+U", "program": "dft", "energy_above_hull_meV_per_atom": 90}, "notes_on_the_results": {"notes": ["By their coarse meshes of k-points, the list's energies can be several meV off.", "The lowest calculated mixture of competing phases rests on the fitted energy of Ni, with which that metal's compounds are usually off by 0.1 eV for each of its atoms, and seldom by over 0.3. Alloys and other metal-rich compounds of Ni are left out in r²SCAN+U, and one of them might lower the mixture.", "Spins are opposed in all of the Ni–Ni pairs at 4.17 Å. The spins form alternating (101) layers, 3.7 Å apart. The pairs that O bridges at over 140° are Ni–O–Ni at 4.17 Å (180°), all opposed.", "This is the lowest state found from seven collinear starts. The list's distances and energies, per Ni, are from rougher runs with fewer k-points, on the structure relaxed from parallel spins. With the full k-points, and relaxed only where that promised a gain, this state lies 11.5 meV per Ni below parallel spins. Relaxing this order promised next to no gain, so its structure is the one to which the parallel start relaxed. The list leaves out further states, from 0.0 up.", "The electrons with a U may settle in several states, and this is the lowest that a search found in this cell."]}}